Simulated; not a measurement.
{"formula": "YPO4", "space_group": "P6_222", "property": "spin–orbit splittings at the band edges", "method": {"name": "r²SCAN with spin–orbit coupling", "program": "dft", "known_error": "In our tests on 11 semiconductors with no atom heavier than tellurium, r²SCAN's split-off energies were typically 5% under the measured ones (in Carrier and Wei, arXiv:cond-mat/0403409), while its gaps are usually too narrow, and its spin splittings have had only one test against measurement (Sakano et al., arXiv:1205.3005)."}, "notes": ["The bands, and so the gap, were made self-consistent with spin–orbit coupling, with no atom moved.", "The remaining notes are on the crystal's structure and ground state.", "The gap in r²SCAN is typically 20 to 30% too narrow, by our tests."], "structure": {"cell": {"a": 6.873, "c": 6.25}, "sites": [["Y", "3c", 0.5, 0, 0], ["P", "3d", 0.5, 0, 0.5], ["O", "12k", 0.1404, 0.4436, 0.3183]], "relaxed_in": "r²SCAN", "starting_structure": "a calculated one from the Alexandria database"}, "values": {"r²SCAN_gap_without_the_coupling_eV": 6.19, "r²SCAN_gap_with_the_coupling_eV": 6.19, "valence_top_at": "Γ", "conduction_bottom_at": "Γ", "valence_spin_splitting_meV": 0, "valence_spin_splitting_coefficient_α_eV_Å": "under 0.05", "conduction_spin_splitting_meV": 0, "conduction_spin_splitting_coefficient_α_eV_Å": "under 0.05"}, "measured": ["Measured on YPO4 (I41/amd): band gap 8.1 eV.", "Measured on YPO4 (I41/amd): optical gap 8.55 eV (powder, 7 K, exciton peak in VUV luminescence excitation spectrum)."], "ground_state": {"method": "r²SCAN", "program": "dft", "energy_above_hull_meV_per_atom": 50, "magnetic_order": "none"}, "notes_on_the_results": {"notes": ["Without the coupling, neither edge is a threefold level that lies clear of the other bands, so no split-off energy is given.", "Spins at the valence edge: the band's two branches lie within 1 meV of each other. Near Γ they have no splitting that is linear in k, or one with a coefficient under 0.05 eV Å.", "Spins at the conduction edge: the band's two branches lie within 1 meV of each other. Near Γ they have no splitting that is linear in k, or one with a coefficient under 0.05 eV Å. The fit gives about 0.009, which is too small to be resolved here.", "The remaining notes are on the crystal's structure and ground state.", "The crystal lies 50 meV per atom above another structure of this formula, a measured one (COD 1530427) in space group I4_1/amd."]}, "run_times": {"this_property": ["r²SCAN+SOC single point with band energies (18 atoms, 4×4×4 k-mesh, with a search for the band edges over many further k-points): 27 s on 16 vCPUs (AMD EPYC)."]}}